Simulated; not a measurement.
{"formula": "LiFeAsO4", "space_group": "Pnma", "property": "Bader charges", "method": {"name": "r²SCAN+U (U = 2.5 eV on Fe), with Bader's analysis of the density", "program": "our DFT code", "known_error": "In our tests on over 100 crystals, our DFT code's and VASP's mean charges of an element differed by 0.01 e in the median, and by about 0.3 e at most, in perchlorates, where our DFT code's match a calculation with all the electrons."}, "notes": ["A Bader charge is not an oxidation state: in a salt it's usually smaller, and in an alloy it also counts how the atoms share the space.", "Our own script averages the atoms' charges, and gives any maximum of the density on a bond between two like atoms of a non-metal or metalloid to those atoms.", "The remaining notes are on the crystal's structure and ground state.", "In our tests on oxides, the gap in r²SCAN with a U missed measured ones by 0.5 eV on average, and was about as often too wide as too narrow.", "r²SCAN+U can choose the wrong magnetic order, or give one to a crystal that really has none."], "values": {"mean_charges_e": {"Li": 0.91, "Fe": 1.52, "As": 2.77, "O": -1.3}, "mean_basin_volumes_Å3": {"Li": 3.2, "Fe": 10.1, "As": 7.6, "O": 14.4}}, "structure": {"cell": {"a": 10.591, "b": 6.082, "c": 4.872}, "sites": [["Li", "4a", 0, 0, 0], ["Fe", "4c", 0.2223, 0.25, 0.4836], ["As", "4c", 0.4069, 0.25, 0.9327], ["O", "4c", 0.0521, 0.25, 0.7124], ["O", "4c", 0.407, 0.25, 0.2767], ["O", "8d", 0.1692, 0.5335, 0.2823]], "relaxed_in": "r²SCAN+U (U = 2.5 eV on Fe)", "starting_structure": "a calculated one from the Materials Project"}, "ground_state": {"method": "r²SCAN+U", "program": "our DFT code", "energy_above_hull_meV_per_atom": 7, "magnetic_order": "antiferromagnetic"}, "run_times": {"this_property": ["Our DFT code, r²SCAN+U single point with Bader charges (28 atoms, 120 k-points, spin-polarised): 77 s on 16 vCPUs (AMD EPYC)."]}}